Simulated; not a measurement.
{"formula": "PdCu3Al2", "space_group": "C2/m", "property": "Bader charges", "method": {"name": "r²SCAN, with Bader's analysis of the density", "program": "our DFT code", "known_error": "In our tests on over 100 crystals, our DFT code's and VASP's mean charges of an element differed by 0.01 e in the median, and by about 0.3 e at most, in perchlorates, where our DFT code's match a calculation with all the electrons."}, "notes": ["Sites are numbered by element in the order of the structure's list, and are given only where an element's atoms differ by 0.05 e or more.", "A Bader charge is not an oxidation state: in a salt it's usually smaller, and in an alloy it also counts how the atoms share the space.", "Our own script averages the atoms' charges, and gives any maximum of the density on a bond between two like atoms of a non-metal or metalloid to those atoms.", "Electrons between the atoms, as in an electride, count as an atom's unless the density has a maximum there."], "structure": {"cell": {"a": 11.666, "b": 3.737, "c": 8.074, "beta": 117.5}, "sites": [["Pd", "4i", 0.133, 0, 0.1134], ["Cu", "4i", 0.044, 0, 0.3819], ["Cu", "4i", 0.2857, 0, 0.6102], ["Cu", "4i", 0.3815, 0, 0.3842], ["Al", "4i", 0.2031, 0, 0.8497], ["Al", "4i", 0.4774, 0, 0.1505]], "relaxed_in": "r²SCAN", "starting_structure": "a calculated one from the Alexandria database"}, "values": {"mean_charges_e": {"Pd": -1.88, "Cu": -0.41, "Al": 1.55}, "charges_of_unlike_sites_e": {"Cu1": -0.48, "Cu2": -0.24, "Cu3": -0.51, "Al1": 1.61, "Al2": 1.5}, "mean_basin_volumes_Å3": {"Pd": 22.2, "Cu": 13.5, "Al": 7.7}}, "ground_state": {"method": "r²SCAN", "program": "our DFT code", "energy_above_hull_meV_per_atom": 108, "magnetic_order": "none"}, "run_times": {"this_property": ["Our DFT code, r²SCAN single point with Bader charges (12 atoms, 675 k-points): 38 s on 16 vCPUs (Intel Xeon)."]}}